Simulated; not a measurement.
{"formula": "Rb3MgF6", "space_group": "I4/m", "property": "band gap", "method": {"name": "HSE06, without phonons or spin–orbit coupling", "program": "dft", "known_error": "We have no test on such magnets, and in our tests on 44 magnetic insulators of 3d metals HSE06 missed the measured gap by 0.7 eV on average."}, "notes": ["The least direct gap is taken within one spin.", "HSE06's band edges were sought on its k-mesh, at points where the ground state's bands lie at or near their edges, and where its own levels pointed to a narrower gap. So a place that symmetry doesn't fix is usually taken from those bands, and is only rough.", "Coordinates of k are in the reciprocal axes of the conventional cell.", "The remaining notes are on the crystal's structure and ground state.", "r²SCAN can give a metal moments that are too large, or that the real one lacks, and can choose the wrong order."], "caution": "The crystal's structure or ground state is in some doubt; see the notes after the results.", "values": {"band_gap_eV": 0.27, "gap_type": "indirect, but nearly direct", "valence_top_at": "near k = (0, 0, 0.5)", "conduction_bottom_at": "Γ", "least_direct_gap_eV": 0.29, "least_direct_gap_at": "Γ", "sizes_of_the_largest_moments_within_atomic_spheres_μB": {"F": 0.25}}, "structure": {"cell": {"a": 6.254, "c": 9.439}, "sites": [["Rb", "2a", 0, 0, 0], ["Rb", "4d", 0, 0.5, 0.25], ["Mg", "2b", 0, 0, 0.5], ["F", "4e", 0, 0, 0.2875], ["F", "8h", 0.2132, 0.3735, 0]], "relaxed_in": "r²SCAN", "starting_structure": "a calculated one from the Alexandria database"}, "ground_state": {"method": "r²SCAN", "program": "dft", "energy_above_hull_meV_per_atom": 99, "band_gap_eV": 0.0, "magnetic_order": "ferromagnetic", "kind_of_order_is_decided_in_this_method": false}, "notes_on_the_results": {"notes": ["Both edges belong to the minority spin.", "The remaining notes are on the crystal's structure and ground state.", "The magnetic order is undecided, since the lowest states are too close to rank with confidence.", "The crystal's carriers and moments are those of holes in its anions' p bands. A functional without exact exchange spreads such holes too far, and so can a hybrid on the same symmetric structure. A real crystal would probably trap them, on single anions or in bonds between two, and not be a magnetic metal."]}, "run_times": {"this_property": ["HSE06 single point with band energies, 2 runs (10 atoms, 75 k-points, spin-polarised): 36 s (bands at 10 k-points) and 51 s (bands at 3 k-points) on 16 vCPUs (Intel Xeon)."]}}